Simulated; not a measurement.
{"formula": "HfFeSb", "space_group": "P-62m", "property": "magnetocrystalline anisotropy and orbital moments", "method": {"name": "r²SCAN with spin–orbit coupling, in the projected form, by second variation, summed by tetrahedra, without the spins' canting", "program": "dft", "known_error": "On 20 ferromagnetic metals in our tests, given their measured structures and orders, it had the measured easy direction for 16 and the anisotropy constant within a factor of two for 10, but another order can reverse its sign. r²SCAN has no unique form for spins that can tilt. On 60 random magnets with small cells, in the DFT code but with smearing, older PAW data and coarser k-meshes, the spin–orbit part in its multicollinear form, which we trust less, differed from the projected form's by a median of 21%, and had the other sign for 6."}, "notes": ["These values belong to the calculated collinear order, which may well not be the real one, and another order would have others.", "With so heavy an element, second variation can be a third off a self-consistent result.", "The anisotropy is for 0 K, and includes the dipolar energy. We haven't tested the orbital moments against measurements.", "The remaining notes are on the crystal's structure and ground state.", "r²SCAN puts the magnetic metals Cr, Fe and Co too low in energy beside many of their compounds, so one that has been made can seem unstable, most of all where that element is among its competing phases.", "r²SCAN can give a metal moments that are too large, or that the real one lacks, and can choose the wrong order."], "caution": "The crystal's structure or ground state is in some doubt; see the notes after the results.", "values": {"anisotropy_constant_MJ_per_m3": 0.036, "anisotropy_energy_meV_per_magnetic_atom": 0.012, "easy_axis": "c", "hard_axis": "[210]", "direction_is_clear_of_the_k_point_error": false, "orbital_moments_μB": {"spins along c": {"Hf": -0.001, "Fe": 0.121}, "spins along b": {"Hf": 0.002, "Fe": 0.115}}}, "structure": {"cell": {"a": 7.003, "c": 3.849}, "sites": [["Hf", "3f", 0.4079, 0, 0], ["Fe", "3g", 0.7431, 0, 0.5], ["Sb", "1a", 0, 0, 0], ["Sb", "2d", "1/3", "2/3", 0.5]], "relaxed_in": "r²SCAN", "starting_structure": "a guess, made by putting other elements into a known structure and scaling its cell"}, "ground_state": {"method": "r²SCAN", "program": "dft", "energy_above_hull_meV_per_atom": 153, "magnetic_order": "antiferromagnetic"}, "notes_on_the_results": {"notes": ["In the calculated order, spins are parallel out to 3.85 Å, and opposed in 2/3 of the Fe–Fe pairs at 4.58 Å and in none at 4.95 Å. The real crystal's pattern can be another.", "Spin–orbit coupling is added to the collinear state by second variation. In r²SCAN the spin moments within atomic spheres are Hf ±0.09 and ±0.01; Fe ±2.39 and ±2.32 μB.", "The easiest direction comes out as c. Spins along b cost 0.0124 meV per magnetic atom more, and along [210], the hardest, 0.1583. The barrier between the first two is K = 0.036 MJ/m³, to within about 0.098 from the k-points and how they are summed. K is too near its error, so which direction is easier isn't settled. The order has less symmetry than the crystal, and this is for the domain whose spins are reversed by the shortest step along [110] and kept by that along b.", "In meV per magnetic atom, the energy along b less that along c is made of +0.079 from spin–orbit coupling in second variation with smearing, −0.067 from removing the smearing and +0.001 from the dipolar fields between the atoms (without a sample's shape). Half the change in each element's spin–orbit energy is Hf +0.104, Fe −0.022, Sb +0.034. That splits what two elements cause together equally between them, and would add up to the first part if second order were exact. Here the shares add up to +0.116, which is far from it, so they are at best a rough guide to which element causes the anisotropy.", "Orbital moments are means over a site's atoms, projected on orthogonalised (Löwdin) atomic orbitals, in second variation, and positive where parallel to the atom's spin.", "The dipolar part is summed over the spin density of the run without spin–orbit coupling. It leaves out each atom's field on itself, taking an atom to be all the points that lie nearest to it. With touching spheres as the atoms, it would be +0.0015 meV per magnetic atom, in place of +0.0008.", "In its projected form, r²SCAN sees the spin density only along the direction that is being tested, so a tilt of the spins away from that direction has no exchange field. Symmetry lets the spins cant when they lie along some of these directions. The projected form leaves out the energy of that canting, which can exceed the whole anisotropy, and reverse its sign.", "The finest k-mesh has 4,050 points. The directions' energies are summed on it by tetrahedra, which have no smearing but converge more slowly with the k-mesh. The density, the spin and orbital moments and the elements' shares have a Gaussian smearing of 0.1 eV. The PAW data and the cutoff, of 561 eV, are the defaults of the DFT code.", "The remaining notes are on the crystal's structure and ground state.", "Another structure of this formula, one from OQMD in space group F-43m, lies 71 meV per atom below the crystal.", "A non-collinear magnetic order, of which none was calculated, is likely to be lower.", "In its magnetic order, a distortion strains the crystal by up to 0.3% and shifts atoms by up to 0.05 Å, which is averaged out in the structure that is given."]}, "run_times": {"this_property": ["r²SCAN single point (18 atoms, 150 k-points, spin-polarised): 33 s on 16 vCPUs (Intel Xeon).", "NumPy and SciPy, dipolar sum over the spin density: 4 s on 16 vCPUs (Intel Xeon).", "r²SCAN single point with force-theorem magnetic anisotropy, continued from the converged state, 2 runs (18 atoms, 150 k-points, spin-polarised): 8.1 min (1,200-point k-mesh for the non-self-consistent bands) and 21 min (4,050-point k-mesh for the non-self-consistent bands) on 16 vCPUs (Intel Xeon).", "Together these used 8.0 vCPU-hours."]}}